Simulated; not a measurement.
{"material": "amorphous Si₀.₈B₀.₂O₁.₉ on InGaAs₂", "family": "amorphous insulators on silicon, germanium and other cubic channels", "design": {"channel": "InGaAs2", "host": "Si", "guest": "B", "share": 0.2, "nitrogen": 0}, "what": "one periodic stack of amorphous Si₀.₈B₀.₂O₁.₉ and InGaAs₂(001), with two interfaces", "formula": "Ga24In24As40B12O126Si48", "method": "A stack is periodic, with two abrupt interfaces on InGaAs₂(001), and has no native oxide, interlayer, hydrogen or fixed charge. Both of the channel's faces end in Ga and In. The insulator has just enough extra anions to take the electrons of the faces' cut bonds. The channel is an unstrained, ordered cell of eight atoms, and not a random alloy. The insulator was melted and quenched between the faces by the learned potential PET-MAD, with every mass set to 25 u, under restraints that keep the channel whole, its back bonds free of anions, the anions apart and the film unpolarised. Then r²SCAN relaxed it for up to about eight steps at one k-point, with the channel's inner planes held, and lined up the two sides by the potentials at their atoms. The insulator's edges are medians over 6 cells of the glass alone, which PET-MAD quenched and r²SCAN relaxed. They are from PBE0 with 1/ε∞ of exact exchange, in one snapshot of PET-MAD's zero-point and 300 K vibrations. The channel's edges are HSE06's at r²SCAN's lattice, with the valence edge raised as spin–orbit coupling raises r²SCAN's. The code is our DFT code, but for the channel's lattice and spin–orbit shift and the glass's ε∞, which are VASP's.", "check_against_measurements": {"summary": "This method failed its check, against internal photoemission from one group on 12 channels and photoemission from seven groups on silicon. Between channels, a change in the insulator's conduction edge over the channel's valence edge was 0.68 eV off (root mean square), where 0.5 was allowed and predicting no change gives 0.70. A change of insulator was 0.69 eV off for electrons, against 0.64, and 0.87 for holes, against 0.92. Without silica, both were about twice as far off as predicting no change. Against internal photoemission, the conduction edges of insulators other than silica lay 0.5 eV too low on silicon, on average, and 0.5 eV too high on germanium. Barriers for holes were 0.7 eV too high on average, and Al₂O₃'s and HfO₂'s on silicon 0.9 to 2.3 eV too high. Nine of the alloy channels weren't compared, SiGe among them. The channel's gap, which the barrier for electrons subtracts, is unchecked, as are the density, the permittivity and the bonds.", "properties": {}}, "caveats": ["The potential feels no long-range field, and it sets where the ions near the interface end up, and so the interface's dipole. Melting eight pairs again in r²SCAN moved their mean barriers by up to 0.7 eV, and the standard errors leave that out.", "A stack has a gap if r²SCAN gives it over 0.3 eV at its one k-point. The others are averaged in, and the mean is unsound if they are the majority.", "By our own rule, a cell is partly crystallised if its cations' strongest Bragg peak is over half a perfect crystal's. Glassy ones have 0.15 to 0.4 of it, and some lie between.", "The hybrid's gaps of these glasses can miss those of real films by about 2 eV either way. Silica's is 9.9 eV against a measured 8.9 (Afanas'ev and Stesmans, 2000)."], "this_stack": {"electron_barrier_ev": 4.427, "hole_barrier_ev": 5.171, "r2scan_gap_at_one_k_point_ev": 1.459}, "mean_of_all_stacks": {"electron_barrier_ev": 4.721, "hole_barrier_ev": 4.878, "percent_with_a_gap": 90.0}, "partly_crystallised": false, "strongest_bragg_peak_of_the_cations": 0.196, "mean_atom_of_the_channel_faces": {"bonds_to_insulator_anions": 2.25, "bonds_to_insulator_cations": 0.25, "bonds_along_the_face": 0.0, "share_with_under_four_bonds": 0.062}, "largest_force_left_ev_angstrom": 0.073, "quench_ps": 13.8, "structure_from_learned_potential": {"lattice_angstrom": [[11.782, 0.0, 0.0], [0.0, 11.782, 0.0], [0.0, 0.0, 34.503]], "sites_fractional": [["Ga", 0.0283, 0.9519, 0.425], ["In", 0.2466, 0.3038, 0.4371], ["Ga", 0.0246, 0.4901, 0.4279], ["In", 0.2591, 0.7227, 0.4277], ["Ga", 0.5259, 0.0438, 0.4086], ["In", 0.7933, 0.2706, 0.4343], ["Ga", 0.5538, 0.5207, 0.4259], ["In", 0.7565, 0.7635, 0.4277], ["As", 0.1201, 0.3732, 0.3802], ["As", 0.3699, 0.1517, 0.3836], ["As", 0.1454, 0.8594, 0.3781], ["As", 0.4047, 0.6193, 0.3853], ["As", 0.648, 0.3795, 0.3838], ["As", 0.9051, 0.1147, 0.3916], ["As", 0.6224, 0.8809, 0.3811], ["As", 0.8871, 0.627, 0.3872], ["Ga", 0.9998, 0.242, 0.3423], ["In", 0.2604, 0.0113, 0.34], ["Ga", 0.001, 0.7494, 0.342], ["In", 0.257, 0.505, 0.3409], ["Ga", 0.5064, 0.2578, 0.3429], ["In", 0.7618, 0.0111, 0.3421], ["Ga", 0.5028, 0.7556, 0.3411], ["In", 0.7602, 0.5119, 0.34], ["As", 0.1151, 0.125, 0.2988], ["As", 0.385, 0.375, 0.2988], ["As", 0.1151, 0.625, 0.2988], ["As", 0.385, 0.875, 0.2988], ["As", 0.6151, 0.125, 0.2988], ["As", 0.885, 0.375, 0.2988], ["As", 0.6151, 0.625, 0.2988], ["As", 0.885, 0.875, 0.2988], ["Ga", 0.0, 0.0, 0.2561], ["In", 0.25, 0.25, 0.2561], ["Ga", 0.0, 0.5, 0.2561], ["In", 0.25, 0.75, 0.2561], ["Ga", 0.5, 0.0, 0.2561], ["In", 0.75, 0.25, 0.2561], ["Ga", 0.5, 0.5, 0.2561], ["In", 0.75, 0.75, 0.2561], ["As", 0.1151, 0.375, 0.2134], ["As", 0.385, 0.125, 0.2134], ["As", 0.1151, 0.875, 0.2134], ["As", 0.385, 0.625, 0.2134], ["As", 0.6151, 0.375, 0.2134], ["As", 0.885, 0.125, 0.2134], ["As", 0.6151, 0.875, 0.2134], ["As", 0.885, 0.625, 0.2134], ["Ga", 0.0, 0.25, 0.1707], ["In", 0.25, 0.0, 0.1707], ["Ga", 0.0, 0.75, 0.1707], ["In", 0.25, 0.5, 0.1707], ["Ga", 0.5, 0.25, 0.1707], ["In", 0.75, 0.0, 0.1707], ["Ga", 0.5, 0.75, 0.1707], ["In", 0.75, 0.5, 0.1707], ["As", 0.1151, 0.125, 0.128], ["As", 0.385, 0.375, 0.128], ["As", 0.1151, 0.625, 0.128], ["As", 0.385, 0.875, 0.128], ["As", 0.6151, 0.125, 0.128], ["As", 0.885, 0.375, 0.128], ["As", 0.6151, 0.625, 0.128], ["As", 0.885, 0.875, 0.128], ["Ga", 0.9952, 0.0067, 0.0886], ["In", 0.2428, 0.2572, 0.0843], ["Ga", 0.0042, 0.4984, 0.0832], ["In", 0.2504, 0.7444, 0.0809], ["Ga", 0.5024, 0.9953, 0.0856], ["In", 0.7395, 0.2612, 0.0879], ["Ga", 0.4918, 0.5066, 0.0866], ["In", 0.756, 0.7479, 0.0842], ["As", 0.101, 0.365, 0.0385], ["As", 0.3915, 0.1315, 0.0445], ["As", 0.0949, 0.8777, 0.0454], ["As", 0.3913, 0.6198, 0.0384], ["As", 0.5962, 0.3759, 0.0452], ["As", 0.881, 0.1367, 0.0503], ["As", 0.6258, 0.8758, 0.0415], ["As", 0.8962, 0.6328, 0.0384], ["Ga", 0.931, 0.2612, 0.9939], ["In", 0.2461, 0.9983, 0.0145], ["Ga", 0.0423, 0.7401, 0.9924], ["In", 0.229, 0.5023, 0.9995], ["Ga", 0.5283, 0.2301, 0.9982], ["In", 0.7407, 0.0374, 0.0051], ["Ga", 0.5173, 0.7473, 0.9993], ["In", 0.7347, 0.5088, 0.0111], ["O", 0.9751, 0.7388, 0.59], ["B", 0.6728, 0.3608, 0.7039], ["O", 0.3504, 0.4849, 0.806], ["Si", 0.5824, 0.1123, 0.7688], ["O", 0.9502, 0.0368, 0.6609], ["O", 0.5929, 0.8453, 0.6543], ["O", 0.4054, 0.4407, 0.5198], ["B", 0.2635, 0.2261, 0.5939], ["O", 0.7876, 0.3485, 0.9828], ["O", 0.7651, 0.8815, 0.4696], ["Si", 0.8629, 0.4467, 0.7341], ["Si", 0.678, 0.459, 0.6074], ["O", 0.0214, 0.0114, 0.9293], ["Si", 0.9916, 0.7356, 0.7835], ["Si", 0.8403, 0.9019, 0.8166], ["O", 0.734, 0.4985, 0.6483], ["O", 0.8446, 0.5514, 0.7042], ["O", 0.8707, 0.1262, 0.9661], ["Si", 0.3685, 0.9343, 0.9408], ["O", 0.735, 0.9959, 0.5304], ["O", 0.0137, 0.6844, 0.5142], ["O", 0.1325, 0.2549, 0.7457], ["O", 0.2886, 0.5963, 0.5383], ["Si", 0.8525, 0.2616, 0.6002], ["O", 0.2963, 0.819, 0.8327], ["O", 0.9978, 0.425, 0.7372], ["O", 0.8023, 0.2507, 0.8318], ["O", 0.7247, 0.2023, 0.4848], ["Si", 0.3668, 0.0892, 0.6391], ["O", 0.5865, 0.4515, 0.4726], ["O", 0.9261, 0.3869, 0.4608], ["O", 0.5149, 0.8445, 0.7969], ["Si", 0.61, 0.7364, 0.6825], ["O", 0.4207, 0.5363, 0.7354], ["O", 0.9233, 0.8454, 0.6818], ["O", 0.8113, 0.6562, 0.544], ["Si", 0.4915, 0.5127, 0.6969], ["O", 0.6028, 0.7742, 0.728], ["Si", 0.7581, 0.8579, 0.8945], ["B", 0.2407, 0.0598, 0.4727], ["Si", 0.2485, 0.5518, 0.5806], ["O", 0.1117, 0.3823, 0.8054], ["Si", 0.0463, 0.6511, 0.6166], ["B", 0.3739, 0.5523, 0.5168], ["O", 0.5052, 0.1712, 0.7354], ["Si", 0.8904, 0.0527, 0.9274], ["O", 0.6377, 0.8665, 0.8699], ["O", 0.3225, 0.049, 0.843], ["Si", 0.4162, 0.4072, 0.837], ["O", 0.6295, 0.6464, 0.9738], ["O", 0.8947, 0.6556, 0.8008], ["O", 0.2285, 0.9298, 0.9542], ["O", 0.2111, 0.476, 0.7466], ["Si", 0.4731, 0.3815, 0.4833], ["Si", 0.8323, 0.9383, 0.5044], ["Si", 0.162, 0.9537, 0.7338], ["O", 0.625, 0.2768, 0.682], ["O", 0.2508, 0.1355, 0.6188], ["O", 0.4872, 0.8319, 0.4878], ["O", 0.427, 0.6232, 0.4904], ["Si", 0.9249, 0.7325, 0.5463], ["O", 0.4361, 0.9971, 0.5398], ["O", 0.808, 0.3415, 0.901], ["O", 0.0114, 0.7156, 0.7376], ["O", 0.2799, 0.2549, 0.9124], ["O", 0.5804, 0.6729, 0.8349], ["O", 0.6167, 0.1216, 0.9799], ["O", 0.1948, 0.7809, 0.4784], ["B", 0.9253, 0.1502, 0.6667], ["Si", 0.0238, 0.3746, 0.4958], ["O", 0.6949, 0.9937, 0.607], ["Si", 0.111, 0.9081, 0.9262], ["O", 0.6995, 0.1823, 0.771], ["B", 0.3563, 0.9674, 0.7041], ["O", 0.9746, 0.3609, 0.9524], ["O", 0.3933, 0.3944, 0.445], ["O", 0.4587, 0.2805, 0.9548], ["O", 0.9826, 0.8254, 0.4537], ["O", 0.8233, 0.4623, 0.7789], ["O", 0.7648, 0.3635, 0.5921], ["O", 0.3745, 0.4319, 0.8804], ["O", 0.2704, 0.028, 0.7211], ["Si", 0.5392, 0.704, 0.4896], ["Si", 0.8147, 0.165, 0.7954], ["O", 0.1365, 0.8614, 0.6999], ["Si", 0.0606, 0.3937, 0.8483], ["O", 0.1929, 0.8832, 0.7721], ["Si", 0.6196, 0.5539, 0.854], ["Si", 0.8449, 0.3963, 0.9421], ["Si", 0.5985, 0.1692, 0.4722], ["O", 0.502, 0.2492, 0.492], ["O", 0.9863, 0.4502, 0.533], ["O", 0.0909, 0.6276, 0.4427], ["O", 0.9002, 0.8611, 0.5351], ["O", 0.3842, 0.0703, 0.9459], ["O", 0.3646, 0.9738, 0.6647], ["O", 0.9743, 0.2043, 0.6969], ["O", 0.7815, 0.3478, 0.7166], ["Si", 0.0676, 0.7322, 0.474], ["O", 0.3624, 0.5233, 0.604], ["O", 0.6091, 0.5687, 0.901], ["O", 0.1557, 0.4239, 0.8794], ["O", 0.1324, 0.417, 0.4707], ["O", 0.4209, 0.4295, 0.6681], ["O", 0.5859, 0.1239, 0.5588], ["O", 0.7342, 0.6864, 0.6727], ["Si", 0.2897, 0.9253, 0.8618], ["O", 0.0508, 0.2489, 0.5127], ["O", 0.5489, 0.4477, 0.8371], ["O", 0.4704, 0.1643, 0.8848], ["Si", 0.2264, 0.7711, 0.7961], ["O", 0.6146, 0.9876, 0.7529], ["O", 0.7524, 0.5395, 0.8455], ["O", 0.9849, 0.5287, 0.6079], ["Si", 0.538, 0.874, 0.7511], ["O", 0.1649, 0.9175, 0.8828], ["O", 0.297, 0.6778, 0.7721], ["B", 0.7708, 0.5772, 0.675], ["O", 0.1211, 0.0227, 0.4678], ["O", 0.9481, 0.8643, 0.7912], ["O", 0.1069, 0.7115, 0.8078], ["O", 0.7925, 0.9509, 0.9282], ["O", 0.5371, 0.039, 0.4722], ["O", 0.0015, 0.2779, 0.8634], ["O", 0.3458, 0.3064, 0.602], ["O", 0.8546, 0.2112, 0.6435], ["O", 0.9605, 0.4873, 0.8444], ["O", 0.7303, 0.8275, 0.804], ["Si", 0.0275, 0.4319, 0.5778], ["O", 0.6096, 0.1683, 0.4244], ["O", 0.6189, 0.6904, 0.527], ["O", 0.392, 0.2745, 0.8256], ["O", 0.4502, 0.0599, 0.6036], ["Si", 0.8701, 0.2512, 0.8722], ["Si", 0.5337, 0.1784, 0.6893], ["Si", 0.6588, 0.9666, 0.6514], ["Si", 0.42, 0.4095, 0.6213], ["Si", 0.4448, 0.9598, 0.4952], ["O", 0.4236, 0.9004, 0.7267], ["Si", 0.4237, 0.1471, 0.8408], ["O", 0.0969, 0.0702, 0.5336], ["O", 0.3809, 0.898, 0.8962], ["O", 0.6072, 0.6705, 0.4494], ["O", 0.1764, 0.6507, 0.6015], ["B", 0.8832, 0.949, 0.673], ["O", 0.4345, 0.8533, 0.97], ["O", 0.2642, 0.4659, 0.9447], ["O", 0.1645, 0.4425, 0.578], ["O", 0.9271, 0.1956, 0.7709], ["O", 0.5199, 0.6332, 0.6755], ["O", 0.8591, 0.8728, 0.8627], ["O", 0.9342, 0.0281, 0.4906], ["O", 0.8138, 0.1594, 0.572], ["Si", 0.7108, 0.0704, 0.5682], ["O", 0.6101, 0.4561, 0.7125], ["B", 0.49, 0.0624, 0.5672], ["O", 0.5834, 0.0625, 0.6717], ["Si", 0.2652, 0.3941, 0.9064], ["B", 0.0455, 0.0413, 0.4992], ["O", 0.8655, 0.1241, 0.8891], ["O", 0.8208, 0.0353, 0.8105], ["O", 0.3209, 0.9762, 0.4746], ["O", 0.5532, 0.4015, 0.6099], ["O", 0.7704, 0.9651, 0.678], ["B", 0.1188, 0.1853, 0.5372], ["O", 0.5187, 0.1029, 0.8102], ["O", 0.4152, 0.1918, 0.6662], ["O", 0.7559, 0.7367, 0.9166], ["Si", 0.0311, 0.7736, 0.6954], ["Si", 0.6127, 0.8039, 0.8273], ["O", 0.6633, 0.5629, 0.5773], ["B", 0.6989, 0.6357, 0.5494], ["O", 0.0584, 0.0394, 0.7416], ["O", 0.1648, 0.6618, 0.0036], ["Si", 0.1139, 0.3864, 0.7587], ["Si", 0.6943, 0.6232, 0.9323], ["O", 0.1999, 0.2299, 0.5606], ["O", 0.2596, 0.1695, 0.4748], ["O", 0.0481, 0.7972, 0.9426], ["Si", 0.3181, 0.5431, 0.7654], ["O", 0.7951, 0.5296, 0.9433], ["Si", 0.4007, 0.1949, 0.9246], ["Si", 0.0249, 0.1717, 0.7388], ["O", 0.9802, 0.3089, 0.5913], ["O", 0.0493, 0.6789, 0.6622], ["Si", 0.8593, 0.533, 0.817]]}, "structure_after_r2scan": {"lattice_angstrom": [[11.782, 0.0, 0.0], [0.0, 11.782, 0.0], [0.0, 0.0, 34.503]], "sites_fractional": [["Ga", 0.0214, 0.946, 0.4248], ["In", 0.242, 0.2991, 0.4372], ["Ga", 0.0191, 0.4872, 0.4278], ["In", 0.2553, 0.7221, 0.4283], ["Ga", 0.521, 0.0382, 0.4082], ["In", 0.7874, 0.2639, 0.4348], ["Ga", 0.5472, 0.5146, 0.4262], ["In", 0.7494, 0.7583, 0.4283], ["As", 0.1164, 0.3706, 0.3804], ["As", 0.3683, 0.1502, 0.384], ["As", 0.1423, 0.8566, 0.3783], ["As", 0.4019, 0.6191, 0.3859], ["As", 0.6445, 0.3757, 0.3843], ["As", 0.903, 0.1117, 0.392], ["As", 0.6187, 0.8767, 0.3812], ["As", 0.8842, 0.625, 0.3879], ["Ga", 0.9975, 0.2403, 0.3422], ["In", 0.2582, 0.0093, 0.3405], ["Ga", 0.9988, 0.7472, 0.342], ["In", 0.2551, 0.5034, 0.3416], ["Ga", 0.5053, 0.2563, 0.343], ["In", 0.7592, 0.0085, 0.3426], ["Ga", 0.5005, 0.7529, 0.3406], ["In", 0.7578, 0.509, 0.3404], ["As", 0.1151, 0.125, 0.2988], ["As", 0.385, 0.375, 0.2988], ["As", 0.1151, 0.625, 0.2988], ["As", 0.385, 0.875, 0.2988], ["As", 0.6151, 0.125, 0.2988], ["As", 0.885, 0.375, 0.2988], ["As", 0.6151, 0.625, 0.2988], ["As", 0.885, 0.875, 0.2988], ["Ga", 0.0, 0.0, 0.2561], ["In", 0.25, 0.25, 0.2561], ["Ga", 0.0, 0.5, 0.2561], ["In", 0.25, 0.75, 0.2561], ["Ga", 0.5, 0.0, 0.2561], ["In", 0.75, 0.25, 0.2561], ["Ga", 0.5, 0.5, 0.2561], ["In", 0.75, 0.75, 0.2561], ["As", 0.1151, 0.375, 0.2134], ["As", 0.385, 0.125, 0.2134], ["As", 0.1151, 0.875, 0.2134], ["As", 0.385, 0.625, 0.2134], ["As", 0.6151, 0.375, 0.2134], ["As", 0.885, 0.125, 0.2134], ["As", 0.6151, 0.875, 0.2134], ["As", 0.885, 0.625, 0.2134], ["Ga", 0.0, 0.25, 0.1707], ["In", 0.25, 0.0, 0.1707], ["Ga", 0.0, 0.75, 0.1707], ["In", 0.25, 0.5, 0.1707], ["Ga", 0.5, 0.25, 0.1707], ["In", 0.75, 0.0, 0.1707], ["Ga", 0.5, 0.75, 0.1707], ["In", 0.75, 0.5, 0.1707], ["As", 0.1151, 0.125, 0.128], ["As", 0.385, 0.375, 0.128], ["As", 0.1151, 0.625, 0.128], ["As", 0.385, 0.875, 0.128], ["As", 0.6151, 0.125, 0.128], ["As", 0.885, 0.375, 0.128], ["As", 0.6151, 0.625, 0.128], ["As", 0.885, 0.875, 0.128], ["Ga", 0.994, 0.0077, 0.0888], ["In", 0.2419, 0.258, 0.0848], ["Ga", 0.0062, 0.4949, 0.083], ["In", 0.2428, 0.7397, 0.0766], ["Ga", 0.5019, 0.9936, 0.0862], ["In", 0.7376, 0.2639, 0.0879], ["Ga", 0.494, 0.5051, 0.0867], ["In", 0.7558, 0.7465, 0.0842], ["As", 0.0995, 0.3589, 0.0382], ["As", 0.3899, 0.1297, 0.0457], ["As", 0.0888, 0.8828, 0.0436], ["As", 0.3967, 0.6185, 0.038], ["As", 0.5908, 0.3715, 0.0443], ["As", 0.8782, 0.1365, 0.0504], ["As", 0.6224, 0.8717, 0.0415], ["As", 0.8916, 0.6257, 0.0384], ["Ga", 0.9191, 0.2451, 0.9918], ["In", 0.2401, 0.0054, 0.0139], ["Ga", 0.0389, 0.7277, 0.9962], ["In", 0.2346, 0.4986, 0.0022], ["Ga", 0.5188, 0.2242, 0.9979], ["In", 0.7321, 0.0352, 0.0071], ["Ga", 0.5181, 0.7439, 0.998], ["In", 0.7311, 0.5016, 0.01], ["O", 0.9585, 0.7274, 0.589], ["B", 0.6552, 0.3489, 0.7034], ["O", 0.3261, 0.4759, 0.8071], ["Si", 0.5596, 0.1032, 0.769], ["O", 0.929, 0.0197, 0.6643], ["O", 0.5715, 0.8335, 0.654], ["O", 0.4006, 0.4331, 0.5199], ["B", 0.2541, 0.2203, 0.5926], ["O", 0.7782, 0.3358, 0.9826], ["O", 0.7575, 0.8797, 0.4693], ["Si", 0.8447, 0.4334, 0.7347], ["Si", 0.669, 0.4517, 0.6084], ["O", 0.0075, 0.9806, 0.9339], ["Si", 0.977, 0.7162, 0.7825], ["Si", 0.8188, 0.8807, 0.813], ["O", 0.7216, 0.4877, 0.6502], ["O", 0.8197, 0.5447, 0.7083], ["O", 0.8569, 0.1077, 0.965], ["Si", 0.3601, 0.926, 0.9409], ["O", 0.7245, 0.9862, 0.5317], ["O", 0.0054, 0.6774, 0.5134], ["O", 0.112, 0.2448, 0.7495], ["O", 0.2767, 0.5838, 0.5376], ["Si", 0.8417, 0.2508, 0.6011], ["O", 0.2806, 0.8061, 0.8336], ["O", 0.9802, 0.4141, 0.7343], ["O", 0.7791, 0.2221, 0.8339], ["O", 0.7191, 0.1944, 0.4856], ["Si", 0.3486, 0.0795, 0.6384], ["O", 0.5822, 0.4453, 0.4729], ["O", 0.9211, 0.3819, 0.4604], ["O", 0.4932, 0.8314, 0.7967], ["Si", 0.5892, 0.7257, 0.6828], ["O", 0.4033, 0.5206, 0.7365], ["O", 0.9028, 0.83, 0.6876], ["O", 0.7996, 0.6502, 0.5396], ["Si", 0.473, 0.5002, 0.6975], ["O", 0.5816, 0.7644, 0.728], ["Si", 0.7447, 0.8406, 0.8915], ["B", 0.2327, 0.0533, 0.4719], ["Si", 0.2356, 0.543, 0.5801], ["O", 0.0829, 0.3895, 0.8049], ["Si", 0.0319, 0.6421, 0.6156], ["B", 0.3649, 0.5433, 0.5164], ["O", 0.4851, 0.1618, 0.7349], ["Si", 0.8801, 0.0292, 0.9277], ["O", 0.6221, 0.8531, 0.8683], ["O", 0.3005, 0.0379, 0.8428], ["Si", 0.3904, 0.3968, 0.8381], ["O", 0.6269, 0.6391, 0.9723], ["O", 0.8821, 0.6328, 0.7989], ["O", 0.2226, 0.9131, 0.9549], ["O", 0.1932, 0.4642, 0.7459], ["Si", 0.469, 0.3749, 0.4833], ["Si", 0.8235, 0.9341, 0.5048], ["Si", 0.1444, 0.9434, 0.7354], ["O", 0.6083, 0.2643, 0.6815], ["O", 0.2354, 0.1312, 0.6178], ["O", 0.4792, 0.8249, 0.488], ["O", 0.4166, 0.6164, 0.4903], ["Si", 0.9137, 0.7245, 0.5446], ["O", 0.4242, 0.9894, 0.539], ["O", 0.7938, 0.3163, 0.9014], ["O", 0.0068, 0.6935, 0.7373], ["O", 0.2593, 0.2486, 0.9159], ["O", 0.5518, 0.6598, 0.8363], ["O", 0.61, 0.1177, 0.9801], ["O", 0.1887, 0.7766, 0.4795], ["B", 0.911, 0.1349, 0.6685], ["Si", 0.0179, 0.3687, 0.4954], ["O", 0.6822, 0.9816, 0.6083], ["Si", 0.1046, 0.8851, 0.9285], ["O", 0.678, 0.171, 0.771], ["B", 0.3351, 0.9576, 0.7039], ["O", 0.963, 0.3419, 0.9504], ["O", 0.3891, 0.3897, 0.4451], ["O", 0.4453, 0.2735, 0.9548], ["O", 0.9769, 0.819, 0.4535], ["O", 0.8117, 0.4368, 0.7805], ["O", 0.7532, 0.3526, 0.5942], ["O", 0.3505, 0.4228, 0.8816], ["O", 0.2513, 0.0185, 0.7219], ["Si", 0.5296, 0.6964, 0.49], ["Si", 0.7922, 0.1465, 0.7953], ["O", 0.1181, 0.853, 0.701], ["Si", 0.0372, 0.3848, 0.8487], ["O", 0.1776, 0.8719, 0.7732], ["Si", 0.5956, 0.5403, 0.8541], ["Si", 0.8327, 0.3787, 0.941], ["Si", 0.5936, 0.1613, 0.4721], ["O", 0.497, 0.2422, 0.4914], ["O", 0.9776, 0.4419, 0.5331], ["O", 0.0892, 0.6225, 0.4429], ["O", 0.8916, 0.8545, 0.5347], ["O", 0.3672, 0.0635, 0.9473], ["O", 0.3411, 0.9654, 0.6644], ["O", 0.9609, 0.1891, 0.6985], ["O", 0.7641, 0.3361, 0.7159], ["Si", 0.0626, 0.7267, 0.4739], ["O", 0.3486, 0.5167, 0.6045], ["O", 0.5935, 0.5505, 0.9013], ["O", 0.1338, 0.4109, 0.8796], ["O", 0.1278, 0.4114, 0.4715], ["O", 0.4046, 0.418, 0.6679], ["O", 0.5729, 0.1132, 0.561], ["O", 0.7136, 0.6763, 0.6732], ["Si", 0.2743, 0.9136, 0.8625], ["O", 0.0422, 0.242, 0.5119], ["O", 0.5241, 0.4336, 0.8379], ["O", 0.446, 0.1562, 0.885], ["Si", 0.2098, 0.7592, 0.7971], ["O", 0.5903, 0.9775, 0.7537], ["O", 0.7261, 0.5297, 0.8422], ["O", 0.9723, 0.5183, 0.6081], ["Si", 0.5156, 0.8633, 0.7512], ["O", 0.1516, 0.9017, 0.8844], ["O", 0.278, 0.6664, 0.7719], ["B", 0.7518, 0.568, 0.6772], ["O", 0.113, 0.0163, 0.4677], ["O", 0.9254, 0.843, 0.7869], ["O", 0.0898, 0.7009, 0.809], ["O", 0.7798, 0.9307, 0.9256], ["O", 0.5311, 0.0322, 0.4725], ["O", 0.984, 0.2628, 0.8597], ["O", 0.3388, 0.2978, 0.601], ["O", 0.8468, 0.198, 0.6439], ["O", 0.9321, 0.4739, 0.8491], ["O", 0.7084, 0.8036, 0.8023], ["Si", 0.0159, 0.4216, 0.5779], ["O", 0.6077, 0.1604, 0.4246], ["O", 0.6029, 0.6783, 0.5289], ["O", 0.3626, 0.2648, 0.8265], ["O", 0.432, 0.0463, 0.6034], ["Si", 0.8569, 0.2279, 0.8721], ["Si", 0.5162, 0.1669, 0.689], ["Si", 0.6406, 0.9533, 0.652], ["Si", 0.4081, 0.4027, 0.6207], ["Si", 0.4366, 0.9531, 0.4944], ["O", 0.4027, 0.8888, 0.7257], ["Si", 0.3991, 0.1381, 0.8412], ["O", 0.0902, 0.0643, 0.5334], ["O", 0.3702, 0.8934, 0.8958], ["O", 0.6009, 0.6646, 0.4506], ["O", 0.1618, 0.6424, 0.6002], ["B", 0.8624, 0.9322, 0.6767], ["O", 0.436, 0.848, 0.9681], ["O", 0.2343, 0.4641, 0.9453], ["O", 0.153, 0.4325, 0.5793], ["O", 0.9049, 0.1829, 0.7719], ["O", 0.5, 0.6214, 0.6765], ["O", 0.8432, 0.8547, 0.8588], ["O", 0.926, 0.0231, 0.4914], ["O", 0.7999, 0.1494, 0.5732], ["Si", 0.6978, 0.0595, 0.5695], ["O", 0.5917, 0.443, 0.7125], ["B", 0.4758, 0.0514, 0.5675], ["O", 0.5656, 0.0502, 0.6719], ["Si", 0.2413, 0.3869, 0.9081], ["B", 0.038, 0.0352, 0.4992], ["O", 0.8694, 0.101, 0.8886], ["O", 0.7968, 0.0134, 0.8062], ["O", 0.3144, 0.9703, 0.4727], ["O", 0.5419, 0.3994, 0.61], ["O", 0.7487, 0.9462, 0.68], ["B", 0.1119, 0.1791, 0.536], ["O", 0.4952, 0.0975, 0.8104], ["O", 0.3987, 0.1807, 0.6656], ["O", 0.7459, 0.716, 0.9112], ["Si", 0.0166, 0.7608, 0.6964], ["Si", 0.5911, 0.7878, 0.8267], ["O", 0.6649, 0.5578, 0.5791], ["B", 0.6897, 0.6277, 0.549], ["O", 0.0421, 0.0284, 0.7452], ["O", 0.1583, 0.6526, 0.0149], ["Si", 0.0929, 0.3789, 0.7586], ["Si", 0.6844, 0.6074, 0.9304], ["O", 0.1942, 0.2254, 0.5586], ["O", 0.2504, 0.163, 0.4747], ["O", 0.0537, 0.7682, 0.9448], ["Si", 0.2987, 0.5314, 0.7656], ["O", 0.7843, 0.5124, 0.941], ["Si", 0.3819, 0.1887, 0.9258], ["Si", 0.0066, 0.1596, 0.7413], ["O", 0.9684, 0.2984, 0.5913], ["O", 0.0343, 0.6736, 0.6609], ["Si", 0.8394, 0.5159, 0.8176]]}, "definitions": "The barrier for holes is the channel's valence edge less the insulator's, and that for electrons is the insulator's conduction edge less the channel's. By our own rule, the glass's valence edge passes over one filled level for every 20 anions, which in oxides usually puts it 0.2 to 0.7 eV under the highest, and with nitrogen can put it further. Its conduction edge passes over up to as many empty levels that are spread over fewer than ten atoms.", "run_times": ["r²SCAN and HSE06 on the channel's crystal in our DFT code (8 atoms): 279 s on 16 vCPUs (AMD EPYC).", "melt, quench and vibrations of the glass with PET-MAD, 6 runs (116 atoms): 1,017 to 2,958 s each on 4 vCPUs (AMD EPYC, Intel Xeon).", "r²SCAN relaxation of the glass in our DFT code, 6 runs (116 atoms): 87 to 425 s each on 16 vCPUs (AMD EPYC, Intel Xeon).", "levels of the glass in our DFT code, once with HSE06 and twice with dielectric-dependent PBE0, 6 runs (116 atoms): 215 to 599 s each on 16 vCPUs (AMD EPYC, Intel Xeon).", "melt and quench of the insulator on the channel with PET-MAD, 10 runs (274 atoms): 664 to 2,406 s each on 16 vCPUs (AMD EPYC, Intel Xeon).", "r²SCAN relaxation of the stack in our DFT code, 10 runs (274 atoms): 222 to 612 s each on 16 vCPUs (AMD EPYC, Intel Xeon)."]}